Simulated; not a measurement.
{"formula": "C2H6FeO6", "space_group": "P2_1/c", "property": "magnetic ground state among collinear orders", "method": {"name": "r²SCAN+U+rVV10 (U = 2.5 eV on Fe)", "program": "dft", "known_error": "On oxides and halides with a U in our tests, it told rightly whether a magnet has a net moment or is an antiferromagnet in 158 of 184, missed measured ordered moments by 0.3 μB on average, and gave an order to 10 of 11 that really have none. Its competing phases and elements may have used any of our builds. Put on one zero, their energies agreed within 0.13 meV per atom in nine of ten, but about one magnetic run in fifty ended in another state."}, "notes": ["The moments are spins alone, and a site's is that within a sphere whose radius is about 0.4 of its atom's shortest bond.", "A label such as Fe1 counts that element's sites, in the structure's order.", "In our tests on oxides, the gap in r²SCAN with a U missed measured ones by 0.5 eV on average, and was about as often too wide as too narrow."], "caution": "Some of these results are doubtful; see the notes after them.", "structure": {"cell": {"a": 8.694, "b": 6.988, "c": 9.36, "beta": 97.47}, "sites": [["Fe", "2a", 0, 0, 0], ["Fe", "2d", 0.5, 0, 0.5], ["H", "4e", 0.0396, 0.1486, 0.2765], ["H", "4e", 0.1658, 0.0423, 0.6221], ["H", "4e", 0.2057, 0.0972, 0.2328], ["H", "4e", 0.2623, 0.6224, 0.4491], ["H", "4e", 0.293, 0.0977, 0.9786], ["H", "4e", 0.4101, 0.7458, 0.7449], ["C", "4e", 0.1678, 0.6002, 0.0724], ["C", "4e", 0.4748, 0.2003, 0.2113], ["O", "4e", 0.0576, 0.7123, 0.0875], ["O", "4e", 0.0965, 0.1172, 0.1947], ["O", "4e", 0.2232, 0.007, 0.9229], ["O", "4e", 0.2805, 0.6411, 0.0053], ["O", "4e", 0.4056, 0.0906, 0.2875], ["O", "4e", 0.4189, 0.2469, 0.5861]], "relaxed_in": "r²SCAN+U+rVV10 (U = 2.5 eV on Fe)", "starting_structure": "a calculated one from the Materials Project"}, "values": {"magnetic_order": "antiferromagnetic", "kind_of_order_is_decided_in_this_method": true, "net_moment_μB_per_formula_unit": 0.0, "site_moments_μB": {"Fe1": [3.49, -3.49], "Fe2": [3.47, -3.47]}, "list_of_orders": [{"order": "the ground state's order (spins opposed in none of the Fe1–Fe2 pairs at 5.58 Å and all of the Fe1–Fe1 pairs at 5.84 Å)", "energy_meV_per_magnetic_atom": -1.9}, {"order": "spins opposed in half of the Fe1–Fe2 pairs at 5.58 Å and none of the Fe1–Fe1 pairs at 5.84 Å", "energy_meV_per_magnetic_atom": -1.8}, {"order": "spins opposed in half of the Fe1–Fe2 pairs at 5.58 Å and all of the Fe1–Fe1 pairs at 5.84 Å", "energy_meV_per_magnetic_atom": -1.8}, {"order": "spins opposed in all of the Fe1–Fe2 pairs at 5.58 Å and all of the Fe1–Fe1 pairs at 5.84 Å", "energy_meV_per_magnetic_atom": -1.6}, {"order": "parallel spins", "energy_meV_per_magnetic_atom": 0}]}, "ground_state": {"method": "r²SCAN+U+rVV10", "program": "dft", "energy_above_hull_meV_per_atom": 84}, "notes_on_the_results": {"notes": ["By their coarse meshes of k-points, the list's energies can be several meV off.", "Spins are parallel out to 5.58 Å, and opposed in all of the Fe1–Fe1 pairs at 5.84 Å and in all of the Fe2–Fe2 pairs at 5.84 Å. The spins form alternating (001) layers, 4.6 Å apart.", "This is the lowest state found from 19 collinear starts. The list's distances and energies, per Fe, are from rougher runs with fewer k-points, on the structure relaxed from parallel spins. With the full k-points, and relaxed only where that promised a gain, this state lies 1.9 meV per Fe below parallel spins. Relaxing this order promised next to no gain, so its structure is the one to which the parallel start relaxed. The list leaves out further states, from −0.9 up.", "The electrons with a U may settle in several states, and this is the lowest that a search found in this cell."]}}